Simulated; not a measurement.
{"formula": "BaTi(BO3)2", "space_group": "R-3", "property": "point defect", "of": {"defect": "Al on Ti's site"}, "method": {"name": "r²SCAN supercell at one k-point, searched from several starting structures in PBEsol, corrected for its size, and set against HSE06's band edges", "program": "VASP 6.6.1, with our DFT code for the band edges and the permittivity, and pydefect 0.10.1 for the correction", "known_error": "Twenty-four acceptors' levels were 0.26 eV from measured ones on average, and mostly too deep; formation energies were 0.5 eV off for Schottky and Frenkel pairs, nearly all in halides, and a like calculation of neutral oxygen vacancies was 0.8 eV off."}, "notes": ["Charges from +1 to −1 were calculated, in a supercell of 80 atoms whose images lie 10.1 Å apart. There, at one mean-value k-point, away from Γ, VASP relaxed nine defect structures with PBEsol, and then, with r²SCAN, the best at each charge that the defect held. A relaxation stops, often at its first step in the second functional, once it is predicted to gain under 4 meV more in the first or 8 meV in the second, and that gain is counted. One that runs out of steps may have up to 50 meV left. The size correction (after Kumagai and Oba) uses a static permittivity of 15.0 to 17.6 by axis.", "This Al has no valence electron left to give once the defect's charge is −1, so at +1 the further holes are on the host's atoms. Only the nearest neighbours are listed, so longer bonds may be left out.", "The remaining notes are on the crystal's structure and ground state.", "The gap in r²SCAN is typically 20 to 30% too narrow, by our tests."], "caution": "Some of these results are doubtful; see the notes after them.", "values": {"stable_charges": null, "transition_levels": null, "formation_energy_with_fermi_level_at_valence_band_top_eV": null, "formation_energy_with_fermi_level_in_mid_gap_eV": null}, "structure": {"cell": {"a": 5.039, "c": 16.418}, "sites": [["Ba", "3a", 0, 0, 0], ["Ti", "3b", 0, 0, 0.5], ["B", "6c", 0, 0, 0.2339], ["O", "18f", 0.0239, 0.4671, 0.9035]], "relaxed_in": "r²SCAN", "starting_structure": "a measured one from the Crystallography Open Database"}, "ground_state": {"method": "r²SCAN", "program": "our DFT code", "energy_above_hull_meV_per_atom": 0, "magnetic_order": "none"}, "notes_on_the_results": {"notes": ["The band edges are HSE06's, by our DFT code, 4.2 eV apart. Aligned by the mean electrostatic potential, HSE06's valence-band top lies 0.79 eV below r²SCAN's, and its conduction-band bottom 0.56 eV above r²SCAN's, whose gap is 2.89 eV with the supercell's settings. Unless it is said below, a deep level stays put while those edges move, so its depth changes by that edge's shift.", "The defect's levels aren't settled, since the perfect crystal itself gains by the distortion that the defect sets off.", "What follows is what came out all the same, and none of it is settled. Started from the distortion around one of the defect's states, the perfect supercell falls by 0.17 eV in PBEsol, and each state's energy may hold a gain of that kind. As the Fermi level rises through the gap, the defect's charge goes from +1 to 0, then −1. (+1/0) lies 0.64 eV above the valence-band top and 3.59 eV below the conduction-band bottom. (0/−1) lies 1.17 eV above the valence-band top and 3.07 eV below the conduction-band bottom.", "At a charge of −1, it has 6 O at 1.91 Å, where Ti had 6 O at 1.95 Å. At a charge of 0, with one unpaired electron, it has 6 O at 1.89 Å, where Ti had 6 O at 1.95 Å. At a charge of +1, it has 6 O at 1.89 Å, where Ti had 6 O at 1.95 Å.", "Formation energy, not settled: 0.03 eV with the Fermi level in mid-gap (0.33 eV at the valence-band top and −2.09 eV at the conduction-band bottom), under the conditions of growth that favour the defect most, with chemical potentials, counted from the elements at 0 K, of −6.63 eV for Al and −7.94 eV for Ti, in equilibrium with O₂ gas at 1000 K and 1 bar, solid BaTiO₃ from the Materials Project, solid Ba₇Al₆₄O₁₀₃ from the Materials Project and solid Ba₆Al₄(B₆O₁₃)(B₆O₁₄)(BO₃)₂. Where the energy is below zero, the defect would form until it had moved the Fermi level.", "At a charge of 0 the defect can capture an electron from the conduction-band bottom, which frees 3.07 eV. Its luminescence isn't settled, since its levels aren't, so these numbers are only for information. The atoms then move, by 6.8 amu^½ Å in mass-weighted distance, and give 0.38 eV to phonons, so the emission peaks at 2.69 eV. Of that relaxation, 0.36 eV is the correction for the cell's size, mostly for the ions' polarisation beyond it. The motion and its forces are only those within the cell. They relax too little within the cell for the phonons' energy to be told from noise, but by a classical estimate the band is 0.33 eV wide at half its height at 300 K. As it came, that energy is 170 meV, for a Huang–Rhys factor of 2.2, which is only for information. The two states' parabolas cross 4.8 eV up, which is the classical barrier to capture without light. Any error in HSE06's gap passes into these energies."]}, "run_times": {"this_property": ["Our DFT code, r²SCAN single point (10 atoms, 81 k-points): 4 s on 4 vCPUs (Intel Xeon 6975P-C).", "Our DFT code, HSE06 single point with band energies (10 atoms, 81 k-points, bands at 1 k-point): 4.9 min on 16 vCPUs (AMD EPYC).", "Our DFT code, r²SCAN single point with band energies (10 atoms, 196 k-points, bands at 4 k-points): 7 s on 4 vCPUs (AMD EPYC).", "Our DFT code, r²SCAN DFPT Γ-point phonons, permittivity and Born charges with their ground state (10 atoms, 162 k-points, further k-points of its own for the field's response): 4 s on one H100 GPU.", "pydefect, finite-size charge corrections, 15 runs: 2 to 4 s each on 4 vCPUs (AMD EPYC), summing to 39 s.", "Its runs, timed or not, include those on the perfect crystal, and any on an element, but not those behind its hull of competing phases."]}}